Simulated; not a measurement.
{"formula": "MgFe2O(PO4)2", "space_group": "Pnma", "property": "magnetic ground state among collinear orders", "method": {"name": "r²SCAN+U (U = 2.5 eV on Fe)", "program": "dft", "known_error": "On oxides and halides with a U in our tests, it told rightly whether a magnet has a net moment or is an antiferromagnet in 158 of 184, missed measured ordered moments by 0.3 μB on average, and gave an order to 10 of 11 that really have none. Its competing phases and elements may have used any of our builds. Put on one zero, their energies agreed within 0.13 meV per atom in nine of ten, but about one magnetic run in fifty ended in another state."}, "notes": ["The moments are spins alone, and a site's is that within a sphere whose radius is about 0.4 of its atom's shortest bond.", "A label such as Fe1 counts that element's sites, in the structure's order.", "In our tests on oxides, the gap in r²SCAN with a U missed measured ones by 0.5 eV on average, and was about as often too wide as too narrow."], "caution": "Some of these results are doubtful; see the notes after them.", "structure": {"cell": {"a": 14.08, "b": 6.247, "c": 7.242}, "sites": [["Mg", "4c", 0.2234, 0.25, 0.0729], ["Fe", "4a", 0, 0, 0], ["Fe", "4c", 0.1187, 0.25, 0.6408], ["P", "4c", 0.3066, 0.25, 0.6159], ["P", "4c", 0.4239, 0.25, 0.1319], ["O", "4c", 0.0004, 0.25, 0.5119], ["O", "4c", 0.0537, 0.25, 0.8708], ["O", "4c", 0.2353, 0.25, 0.4559], ["O", "4c", 0.2468, 0.25, 0.7953], ["O", "4c", 0.4718, 0.25, 0.3248], ["O", "8d", 0.1342, 0.5398, 0.1098], ["O", "8d", 0.145, 0.5615, 0.618]], "relaxed_in": "r²SCAN+U (U = 2.5 eV on Fe)", "starting_structure": "a calculated one from the Materials Project"}, "values": {"magnetic_order": "ferrimagnetic", "kind_of_order_is_decided_in_this_method": true, "net_moment_μB_per_formula_unit": 0.0, "site_moments_μB": {"Fe1": 4.0, "Fe2": -3.93, "O1": -0.07, "O2": 0.1, "O3": -0.06, "O4": -0.05, "O5": 0.11, "O6": 0.06, "O7": -0.07}, "list_of_orders": [{"order": "the ground state's order (spins opposed in none of the Fe1–Fe1 pairs at 3.13 Å, all of the Fe1–Fe2 pairs at 3.50 Å, none of the Fe2–Fe2 pairs at 5.00 Å and all of the Fe1–Fe2 pairs at 5.67 Å)", "energy_meV_per_magnetic_atom": -82}, {"order": "spins opposed in none of the Fe1–Fe1 pairs at 3.13 Å, all of the Fe1–Fe2 pairs at 3.50 Å, all of the Fe2–Fe2 pairs at 5.00 Å and half of the Fe1–Fe2 pairs at 5.67 Å", "energy_meV_per_magnetic_atom": -81}, {"order": "spins opposed in none of the Fe1–Fe1 pairs at 3.13 Å, all of the Fe1–Fe2 pairs at 3.50 Å, none of the Fe2–Fe2 pairs at 5.00 Å and none of the Fe1–Fe2 pairs at 5.67 Å", "energy_meV_per_magnetic_atom": -80}, {"order": "spins opposed in all of the Fe1–Fe1 pairs at 3.13 Å, half of the Fe1–Fe2 pairs at 3.50 Å, all of the Fe2–Fe2 pairs at 5.00 Å and half of the Fe1–Fe2 pairs at 5.67 Å", "energy_meV_per_magnetic_atom": -57}, {"order": "parallel spins", "energy_meV_per_magnetic_atom": 0}]}, "ground_state": {"method": "r²SCAN+U", "program": "dft", "energy_above_hull_meV_per_atom": 41}, "notes_on_the_results": {"notes": ["By their coarse meshes of k-points, the list's energies can be several meV off.", "Spins are parallel out to 3.12 Å, and opposed in all of the Fe1–Fe2 pairs at 3.46 Å and in none of the Fe2–Fe2 pairs at 5.01 Å.", "This is the lowest state found from 33 collinear starts. The list's distances and energies, per Fe, are from rougher runs with fewer k-points, on the structure relaxed from parallel spins. With the two compared states relaxed and with the full k-points, this state lies 87 meV per Fe below parallel spins. The list leaves out further states, from −73 up.", "By our own fit to the orders' energies, the Fe1–Fe1 pairs at 3.13 Å favour opposed spins, yet this order has them parallel. So a non-collinear order, which this search leaves out, may be lower."]}}